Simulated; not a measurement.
{"formula": "Sr2RhAu3Sn4", "space_group": "P-4m2", "property": "electric field gradients and quadrupole couplings", "method": {"name": "r²SCAN", "program": "dft", "known_error": "These runs use's own PAW data, which differ from the ground state's."}, "notes": ["The gradients are for atoms at rest. Vzz is the tensor's principal value of largest size. A coupling is the size of eQVzz/h, for the isotope's tabulated quadrupole moment Q (Stone, IAEA, INDC(NDS)-0833, 2021). A site's number counts its element's sites in the structure's order.", "Spin–orbit coupling is left out, which can move the gradients at and beside Au and Sn. In our tests it moved some heavy elements' by next to nothing, and Bi's in Bi₂Se₃ by over half."], "caution": "Some of these results are doubtful; see the notes after them.", "structure": {"cell": {"a": 4.663, "c": 11.24}, "sites": [["Sr", "2g", 0, 0.5, 0.2407], ["Rh", "1a", 0, 0, 0], ["Au", "1b", 0.5, 0.5, 0], ["Au", "2g", 0, 0.5, 0.6418], ["Sn", "1c", 0.5, 0.5, 0.5], ["Sn", "1d", 0, 0, 0.5], ["Sn", "2g", 0, 0.5, 0.8816]], "relaxed_in": "r²SCAN", "starting_structure": "a calculated one from the Alexandria database"}, "values": {"sites": {"Sr": {"Vzz_1e21_V_per_m2": 1.0, "asymmetry": 0.89, "isotope": "87Sr", "quadrupole_coupling_size_MHz": 7.38, "highest_NQR_line_MHz": 1.15}, "Rh": {"Vzz_1e21_V_per_m2": 0.52, "asymmetry": 0.0}, "Au1": {"Vzz_1e21_V_per_m2": 6.27, "asymmetry": 0.0, "Vzz_axis": "along c", "isotope": "197Au", "quadrupole_coupling_size_MHz": 83.0, "highest_NQR_line_MHz": 41.5}, "Au2": {"Vzz_1e21_V_per_m2": -4.67, "asymmetry": 0.31, "Vzz_axis": "along c (towards a neighbouring Sn)", "isotope": "197Au", "quadrupole_coupling_size_MHz": 61.7, "highest_NQR_line_MHz": 31.3}, "Sn1": {"Vzz_1e21_V_per_m2": -13.1, "asymmetry": 0.0}, "Sn2": {"Vzz_1e21_V_per_m2": -13.0, "asymmetry": 0.0}, "Sn3": {"Vzz_1e21_V_per_m2": -5.62, "asymmetry": 0.39}}}, "ground_state": {"method": "r²SCAN", "program": "dft", "energy_above_hull_meV_per_atom": 52, "magnetic_order": "none"}, "notes_on_the_results": {"notes": ["By Löwdin's projections in the DFT code, Au1's d orbitals hold 9.62 electrons, and dxy + dx²−y² − (dxz + dyz)/2 − dz² is −0.01, with z along the axis of Vzz; Au2's d orbitals hold 9.63 electrons, and dxy + dx²−y² − (dxz + dyz)/2 − dz² is 0.00, with z along the axis of Vzz. These counts move charge from anions to cations, so they compare only between sites with like neighbours, and to about 0.03 electron. A positive imbalance makes Vzz more positive, but uneven p orbitals, which aren't counted, often outweigh it.", "The gradient at Au1 and Au2 is less sure than the known error says. Those of linear gold(I) were 11 to 38% too small, and those of square-planar gold(III) up to 1.9 mm/s off, most of all where the measured one is near zero.", "At Sr, Rh, Sn1, Sn2 and Sn3, a coarser mesh of k-points may change the gradient by up to a quarter, or by 0.04 × 10²¹ V/m² where it is small.", "Where the asymmetry is near 1, Vzz's sign and axis say little."]}, "run_times": {"this_property": ["r²SCAN single point with electric field gradients (10 atoms, 1,620 k-points): 2.9 min on 4 vCPUs (Intel Xeon).", "r²SCAN single point with electric field gradients on a coarser k-mesh as a check (10 atoms, 768 k-points): 69 s on 4 vCPUs (Intel Xeon).", "r²SCAN single point (10 atoms, 384 k-points): 44 s on 4 vCPUs (AMD EPYC).", "Together these used 19 vCPU-minutes."]}}